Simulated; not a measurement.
{"formula": "SrMgSn", "space_group": "Pnma", "property": "core-level shift in X-ray photoemission", "of": {"line": "Sn 3d", "reference": "white tin, in space group 141"}, "method": {"name": "r²SCAN without spin–orbit coupling, with a core electron lifted to the Fermi level on one atom in a supercell of 48 atoms, and the valence electrons relaxed (ΔSCF). Our own script subtracts the reference crystal's result", "program": "VASP 6.6.1", "known_error": "In our tests on 43 lines of metals it missed the measured shifts by 0.3 eV on average, and Pd's and Pt's in intermetallics were about 0.6 too high."}, "notes": ["A positive shift is a higher binding energy than the reference's. The initial-state part is from the level's depth in the ground state, and the screening part is positive where the hole is screened less well than in the reference. Satellites, vibrations and surfaces are left out.", "The level's depth is from the crystal's own cell, and the screening part from two runs of the supercell with the same settings, with the hole and without. There the hole's atom is a species of its own, and the others may have softer PAW files.", "The reference was calculated at its measured structure."], "caution": "Some of these results are doubtful; see the notes after them.", "values": {"binding_energy_from_the_fermi_level_eV": 484.61, "binding_energy_shift_eV": -0.29, "initial_state_part_eV": -0.68, "screening_part_eV": 0.39, "counted_from": "the Fermi level", "reference_counted_from": "the Fermi level"}, "structure": {"cell": {"a": 8.209, "b": 4.888, "c": 8.856}, "sites": [["Sr", "4c", 0.0109, 0.25, 0.1895], ["Mg", "4c", 0.1474, 0.25, 0.5678], ["Sn", "4c", 0.2788, 0.25, 0.8931]], "relaxed_in": "r²SCAN", "starting_structure": "a measured one from the Crystallography Open Database"}, "ground_state": {"method": "r²SCAN", "program": "our DFT code", "energy_above_hull_meV_per_atom": 0, "magnetic_order": "none"}, "notes_on_the_results": {"notes": ["The supercell has few carriers with which to screen the hole, and its Fermi level rises by 0.2 eV, so the energy may be too high by up to that much.", "The remaining notes are on the crystal's structure and ground state.", "The ground state's bands, in r²SCAN, touch or overlap only slightly, and that functional can close a real gap."]}, "run_times": {"this_property": ["VASP, r²SCAN ground state with its core levels, 2 runs: 51 s (2 atoms, 4,320 k-points) and 2.9 min (12 atoms, 240 k-points) on 16 vCPUs (AMD EPYC).", "VASP, r²SCAN ΔSCF core-level binding energy from a ground state and a core-hole run, 2 runs: 2.8 min (32 atoms, 3×3×3 k-mesh) and 8.8 min (48 atoms, 16 k-points) on 16 vCPUs (AMD EPYC).", "Together these used 4.1 vCPU-hours.", "Its runs, timed or not, include those on its reference."]}}